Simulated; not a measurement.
{"series": "Capture at the (+2/+1) level of W_In in bixbyite In₂O₃, alone and with a neighbouring defect", "what_changes": "the neighbour", "about": "These values are gathered from the members' own records, and the series may have further members that aren't given here. A pair of members is compared in the methods that have both. The methods disagree on it if two put it in opposite orders, each by more than any stated margin, and it's otherwise too close to tell if one is within that margin. Signs are counted likewise. A percentage is null where the mean size is within the margin. Agreement between methods doesn't show that they're right.", "quantities": [{"quantity": "the level above the valence band, in eV", "methods_and_checks": ["DFT, in supercells of 120 to 224 sites, with the screened hybrid HSE06, r²SCAN with 1/ε∞ of exact exchange (DD-r²SCAN), the middle-range hybrid HISS and plain r²SCAN. Each has its own band edges and its own curves, along the line between the two charges' minima. A small v is a vacancy. HSE06's levels passed their lab check, missing 55 measured ones, mostly in Si, Ge and GaN, by 0.13 eV on average (10% of the gap), while HISS's and r²SCAN's failed it. HSE06's differences within a host missed by 0.14 eV, nearly their own mean size, its only three in oxides were about 0.4 eV too shallow, and no gate oxide or silicon nitride was checked."], "members": [{"member": "C_O–W_In", "note": "It lies on site 2 of In's 2 kinds (6 O at a mean 2.19 Å in the crystal). +2 is never the stable charge. Its own record has further notes.", "HSE06": 1.52, "DD-r²SCAN": 2.05, "HISS": 2.06, "r²SCAN": 0.88}, {"member": "W_In–O_i", "note": "It lies on site 2 of In's 2 kinds (6 O at a mean 2.19 Å in the crystal). +2 is never the stable charge. Its own record has further notes.", "HSE06": 0.91, "DD-r²SCAN": 1.36, "HISS": 1.28}]}, {"quantity": "the mean of the two charges' relaxation energies, in eV", "methods_and_checks": ["DFT, in supercells of 120 to 224 sites, with the screened hybrid HSE06, r²SCAN with 1/ε∞ of exact exchange (DD-r²SCAN), the middle-range hybrid HISS and plain r²SCAN. Each has its own band edges and its own curves, along the line between the two charges' minima. A small v is a vacancy. These missed their lab check: 20 in HSE06, mostly in GaN, were too large by 0.17 eV on average (53% of their mean), as an offset and not a factor, though changes within a host were good to 28%."], "members": [{"member": "C_O–W_In", "note": "It lies on site 2 of In's 2 kinds (6 O at a mean 2.19 Å in the crystal). +2 is never the stable charge. Its own record has further notes.", "HSE06": 0.93, "DD-r²SCAN": 1.01, "HISS": 1.09, "r²SCAN": 0.8}, {"member": "W_In–O_i", "note": "It lies on site 2 of In's 2 kinds (6 O at a mean 2.19 Å in the crystal). +2 is never the stable charge. Its own record has further notes. r²SCAN's rests on an extended curve.", "HSE06": 1.53, "DD-r²SCAN": 1.67, "HISS": 1.8, "r²SCAN": 1.3}], "agreement": {"margin": 0.03, "all methods": {"on_each_member's_sign": {"agree": 2, "disagree": 0}, "on_each_pair's_order": {"agree": 1, "disagree": 0}}, "DD-r²SCAN against HSE06": {"on_each_member's_sign": {"agree": 2, "disagree": 0}, "on_each_pair's_order": {"agree": 1, "disagree": 0}, "mean_absolute_difference_as_percent_of_the_mean_size": 8.9, "mean_absolute_difference_in_changes_between_members_as_percent_of_their_mean_size": 10.0}, "HISS against HSE06": {"on_each_member's_sign": {"agree": 2, "disagree": 0}, "on_each_pair's_order": {"agree": 1, "disagree": 0}, "mean_difference": 0.215, "mean_absolute_difference_as_percent_of_the_mean_size": 17.5, "mean_absolute_difference_in_changes_between_members_as_percent_of_their_mean_size": 18.3}, "r²SCAN against HSE06": {"on_each_member's_sign": {"agree": 2, "disagree": 0}, "on_each_pair's_order": {"agree": 1, "disagree": 0}, "mean_difference": -0.18, "mean_absolute_difference_as_percent_of_the_mean_size": 14.6, "mean_absolute_difference_in_changes_between_members_as_percent_of_their_mean_size": 16.7}}}, {"quantity": "the classical barrier to capturing an electron, in eV, where the level is in the gap and the curves give one under 2.5", "methods_and_checks": ["DFT, in supercells of 120 to 224 sites, with the screened hybrid HSE06, r²SCAN with 1/ε∞ of exact exchange (DD-r²SCAN), the middle-range hybrid HISS and plain r²SCAN. Each has its own band edges and its own curves, along the line between the two charges' minima. A small v is a vacancy. These missed their lab check: half of 16 in HSE06 were 0.12 to 2.3 eV where the measured activation energy is under 0.09, so a high one doesn't show that the real capture is slow."], "members": [{"member": "C_O–W_In", "note": "It lies on site 2 of In's 2 kinds (6 O at a mean 2.19 Å in the crystal). +2 is never the stable charge. Its own record has further notes.", "HSE06": 0.01, "DD-r²SCAN": 0.06, "HISS": 0.04, "r²SCAN": 0.0}, {"member": "W_In–O_i", "note": "It lies on site 2 of In's 2 kinds (6 O at a mean 2.19 Å in the crystal). +2 is never the stable charge. Its own record has further notes.", "HSE06": 0.0, "DD-r²SCAN": 0.01, "HISS": 0.01, "r²SCAN": 0.0}], "agreement": {"margin": 0.03, "all methods": {"on_each_member's_sign": {"agree": 0, "disagree": 0, "too_close_to_tell": 2}, "on_each_pair's_order": {"agree": 0, "disagree": 0, "too_close_to_tell": 1}}, "DD-r²SCAN against HSE06": {"on_each_member's_sign": {"agree": 0, "disagree": 0, "too_close_to_tell": 2}, "on_each_pair's_order": {"agree": 0, "disagree": 0, "too_close_to_tell": 1}, "mean_difference": 0.03, "mean_absolute_difference_as_percent_of_the_mean_size": null, "mean_absolute_difference_in_changes_between_members_as_percent_of_their_mean_size": null}, "HISS against HSE06": {"on_each_member's_sign": {"agree": 0, "disagree": 0, "too_close_to_tell": 2}, "on_each_pair's_order": {"agree": 0, "disagree": 0, "too_close_to_tell": 1}, "mean_difference": 0.02, "mean_absolute_difference_as_percent_of_the_mean_size": null, "mean_absolute_difference_in_changes_between_members_as_percent_of_their_mean_size": null}, "r²SCAN against HSE06": {"on_each_member's_sign": {"agree": 0, "disagree": 0, "too_close_to_tell": 2}, "on_each_pair's_order": {"agree": 0, "disagree": 0, "too_close_to_tell": 1}, "mean_difference": -0.005, "mean_absolute_difference_as_percent_of_the_mean_size": null, "mean_absolute_difference_in_changes_between_members_as_percent_of_their_mean_size": null}}}, {"quantity": "the classical barrier to capturing a hole, in eV, where the level is in the gap and the curves give one under 2.5", "methods_and_checks": ["DFT, in supercells of 120 to 224 sites, with the screened hybrid HSE06, r²SCAN with 1/ε∞ of exact exchange (DD-r²SCAN), the middle-range hybrid HISS and plain r²SCAN. Each has its own band edges and its own curves, along the line between the two charges' minima. A small v is a vacancy. These missed their lab check: half of 16 in HSE06 were 0.12 to 2.3 eV where the measured activation energy is under 0.09, so a high one doesn't show that the real capture is slow."], "members": [{"member": "C_O–W_In", "note": "It lies on site 2 of In's 2 kinds (6 O at a mean 2.19 Å in the crystal). +2 is never the stable charge. Its own record has further notes. DD-r²SCAN's and HISS's rest on an extended curve.", "r²SCAN": 0.0}, {"member": "W_In–O_i", "note": "It lies on site 2 of In's 2 kinds (6 O at a mean 2.19 Å in the crystal). +2 is never the stable charge. Its own record has further notes. HSE06's and r²SCAN's rest on an extended curve.", "HSE06": 0.06, "DD-r²SCAN": 0.0, "HISS": 0.03}]}]}